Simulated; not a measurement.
{"formula": "Ca2MnAs2", "space_group": "Cmc2_1", "property": "magnetic ordering temperature, exchange couplings and magnons", "method": {"name": "r²SCAN linear response, with a classical Monte Carlo", "program": "The DFT code and UppASD 6.0.2", "known_error": "On insulators it came within a fifth of the measured ordering temperature for 10 of 16 in our first test, but within a quarter for only 3 of 11 in a second, where it gave 0.5 to 5 times the measured one."}, "notes": ["The spins are turned slightly, with all the electrons free to relax, and the energy is mapped on E = −Σ J e·e over pairs of unit vectors, so a positive J favours parallel spins.", "The response is on a k-mesh of 36 points, with 212 empty bands and a smearing of 0.05 eV.", "The Curie–Weiss temperature is much rougher than an ordering temperature, and can have the wrong sign where couplings compete.", "A coupling's neighbours are the number of such pairs that an atom of its first site has, on average.", "With the same couplings, quantum spins S would have mean-field and Curie–Weiss temperatures (S + 1)/S times as large as these classical ones.", "For Cr, Mn, Fe and Ni, r²SCAN's couplings are about 1.1 to 1.7 times too strong (judging by Alaei et al., arXiv:2504.15764). Classical spins order too low, which partly hides that in the temperature.", "The remaining notes are on the crystal's structure and ground state.", "r²SCAN can choose the wrong magnetic order, or give one to a crystal that really has none."], "caution": "Some of these results are doubtful; see the notes after them.", "structure": {"cell": {"a": 4.225, "b": 15.911, "c": 7.267}, "sites": [["Ca", "4a", 0, 0.0343, 0], ["Ca", "4a", 0, 0.2038, 0.3388], ["Mn", "4a", 0, 0.4058, 0.1506], ["As", "4a", 0, 0.1717, 0.7393], ["As", "4a", 0, 0.4387, 0.7953]], "relaxed_in": "r²SCAN", "starting_structure": "a calculated one from the Alexandria database"}, "values": {"neel_temperature_K": 105, "mean_field_temperature_K": 341, "curie_weiss_temperature_K": -379, "model_keeps_the_order": true, "magnon_bandwidth_meV": 37, "fastest_magnon_speed_km_per_s": 19, "mean_spins_with_what_they_induce_μB": {"Mn": 4.77}, "chief_couplings": [{"pair": "Mn–Mn", "distance_Å": 4.22, "neighbours": 2, "spins": "opposed", "J_meV": -27.7}, {"pair": "Mn–Mn", "distance_Å": 4.71, "neighbours": 2, "spins": "opposed", "J_meV": -16.3}, {"pair": "Mn–Mn", "distance_Å": 6.5, "neighbours": 4, "spins": "half opposed", "J_meV": -0.6}, {"pair": "Mn–Mn", "distance_Å": 8.23, "neighbours": 4, "spins": "half opposed", "J_meV": -0.9}]}, "ground_state": {"method": "r²SCAN", "program": "dft", "energy_above_hull_meV_per_atom": 0, "magnetic_order": "antiferromagnetic"}, "notes_on_the_results": {"notes": ["In this calculation it is an insulator.", "All of one atom's couplings add up to: Mn +88.2 meV. In such a sum each counts as positive where it favours this order. The model fades them out between 7 and 14 Å, and each sum is of the faded ones, though the chief couplings are given whole. In the model, parallel spins lie 93 meV per spin above this order, with the structure held.", "This order isn't quite stable in the model, but cooling it in UppASD finds nothing that is lower by a thousandth of its energy.", "In one direction its order has next to no stiffness, since its layers or chains are hardly coupled or since couplings cancel, and a lone layer or chain of such spins never quite orders. So the Monte Carlo's figure is only an estimate: the temperature at which the order spreads across the finite sample that was simulated, or across one of its layers. Whether and where the real crystal orders would depend on its anisotropy and on quantum fluctuations, which are left out.", "The magnons are from linear spin-wave theory without anisotropy. The long waves' speed in the slowest direction couldn't be settled.", "The remaining notes are on the crystal's structure and ground state.", "Without a U, the gap in r²SCAN of a compound with moments on an open d shell can be several times too narrow."]}, "run_times": {"this_property": ["r²SCAN single point (20 atoms, 36 k-points, spin-polarised, light settings): 10 s on 16 vCPUs (AMD EPYC).", "r²SCAN single point with exchange couplings (20 atoms, 36 k-points, spin-polarised): 6.9 min on 16 vCPUs (AMD EPYC).", "UppASD, classical Heisenberg Monte Carlo temperature scan with the model's ground state and spin waves (4 spins and 188 couplings per cell, supercells of some thousands of spins): 26 s on 16 vCPUs (Intel Xeon).", "Together these used 2.0 vCPU-hours."]}}